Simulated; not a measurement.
{"formula": "MnB4", "space_group": "P2_1/c", "property": "the elastic constants, and the bulk, shear and Young's moduli", "method": {"name": "small strains, starting from the crystal as relaxed in BLYP", "program": "our DFT code", "run_in": "BLYP", "as_run": ["Our DFT code strained the relaxed crystal, in BLYP."], "by_quantity": ["bulk modulus: BLYP, Hill's mean"], "in_general": "The cell is strained slightly along each independent direction, its atoms are relaxed, and the elastic constants are read from the stresses, in the ground state's own method and magnetic order. The moduli are Hill's means for a dense polycrystal at 0 K. They say how a perfect crystal gives at first, and nothing of when it yields or breaks. Our DFT code, VASP or ABINIT gives the forces and stresses, and our own scripts fit the constants to them. Outside our DFT code they also relax the atoms, and they correct VASP's stress for its cutoff."}, "notes": ["Our DFT code strained the relaxed crystal, in BLYP."], "values": {"bulk_modulus_in_GPa": 242, "shear_modulus_in_GPa": 220, "Young's_modulus_in_GPa": 507}, "structure": {"cell": {"a": 5.535, "b": 5.359, "c": 5.562, "beta": 115.2}, "sites": [["Mn", "4e", 0.2288, 0.0001, 0.2234], ["B", "4e", 0.1376, 0.6838, 0.3614], ["B", "4e", 0.1686, 0.1345, 0.8289], ["B", "4e", 0.3391, 0.6339, 0.1578], ["B", "4e", 0.367, 0.1775, 0.6311]], "relaxed_in": "BLYP", "starting_structure": "a calculated one from the Materials Project"}, "notes_on_the_results": {"notes": ["Elastic constants in GPa (atoms relaxed under strains of about 2%, x along a and y in the plane of a and b): C₁₁ = 468, C₁₂ = 73.2, C₁₃ = 77.3, C₂₂ = 830, C₂₃ = 84.2, C₃₃ = 478, C₄₄ = 211, C₅₅ = 200, C₆₆ = 199, C₁₅ = 11.2, C₂₅ = −0.5, C₃₅ = −3.3, C₄₆ = 1.9.", "A polycrystal, by Hill's mean: bulk modulus 242 GPa, shear modulus 220 GPa, Young's modulus 507 GPa, Poisson's ratio 0.15."]}, "run_times": {"this_calculation": ["Our DFT code, BLYP relaxation in a fixed cell for the elastic constants, 8 runs (20 atoms, 1,872 k-points): from 63 s (6 steps) to 2.3 min (7 steps) on 16 vCPUs (AMD EPYC), summing to 14 min."]}}